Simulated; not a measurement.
{"material": "amorphous SiO₂/largely crystalline HfO₂ with an oxide layer of 50% Pb and 50% Sr", "family": "dipole layers between amorphous silica and largely crystalline hafnia", "design": {"dopant": "Sr", "codopant": "Pb", "share": 50}, "added_cations_1e14_per_cm2": {"Pb": 3.63, "Sr": 3.63}, "method": "Learned potentials made this structure. NEP89 quenched the two films, and PET-MAD relaxed them, and then, with every mass set to 25 u, melted the middle of the stack at 5000 K, held it at 3200 K for 4.5 ps, cooled it to 1400 K in 9 ps and then to 100 K, and relaxed it. r²SCAN at 500 eV (PAW, Γ point, dipole correction) then relaxed it for up to 12 steps, towards 0.12 eV/Å. Atoms tagged 0 stayed where the potentials put them, and those tagged 2 moved as one body. The undoped stacks' and crystalline oxides' values were calculated beforehand in the DFT code, with the same PAW files. A threshold shift is the vacuum step of a blank, which is the same stack with a layer of HfO₂, less this stack's.", "check_against_measurements": "This method missed its check: for six elements, differences between mean shifts were 0.32 V off, where 0.25 was allowed and predicting no change gives 0.44. That supports a large change's direction, and not its size. The other quantities are unchecked. No measured shift was compared for Pb. Measured with Sr alone, in other stacks: the most negative of five caps of unknown dose (Kirsch et al., Applied Physics Letters, 2008), whose shifts were 0.25 to 0.6 V in size (Sivasubramani et al., VLSI Symposium 2007).", "limits": "There is no silicon channel, gate metal or fixed charge, and the layer was put at the interface by hand. The potentials have no explicit long-range electrostatics. PET-MAD's energies favour large dipoles more than r²SCAN's do, so it probably exaggerates differences between layers. The slab's free faces can set its gap. The melt's height is fixed by an assumed volume for each oxide, which the added thickness mostly repeats.", "note": "This is one small glass. Its step scatters from glass to glass by 0.6 to 1.2 V, depending on the layer, so only the mean of many is a prediction. A state's shares are as the DFT code divides it among the atoms, and another division would give other shares.", "zero_of_the_shifts": "The blank only adds HfO₂ to HfO₂, which should shift nothing, yet its vacuum step lies 0.26 ± 0.05 V from that of the stack with no layer, for an unknown cause. So the zero of these shifts is unsure by about that much, and those from the blank were mostly more negative than the measured ones.", "threshold_shift_of_all_cells_V": {"mean": -1.064, "standard_error": 0.081, "cells": 126, "mean_from_the_stack_with_no_layer": -0.791}, "r2SCAN": {"vacuum_step_hafnia_less_silica_eV": -0.637, "slab_gap_eV": 3.242, "highest_filled_state_shares": {"O": 0.73, "Si": 0.02, "Hf": 0.01, "Pb": 0.23, "Sr": 0.01}, "lowest_empty_state_shares": {"O": 0.35, "Si": 0.02, "Hf": 0.0, "Pb": 0.63, "Sr": 0.0}, "threshold_shift_V": -0.111, "largest_force_left_eV_per_angstrom": 0.111, "dopants": {"Pb": {"effective_coordination_number": 3.0, "oxygen_bond_angstrom": 2.334, "share_of_its_oxygens_on_Si": 0.67, "share_of_its_oxygens_on_Hf": 0.33}, "Sr": {"effective_coordination_number": 5.69, "oxygen_bond_angstrom": 2.605, "share_of_its_oxygens_on_Si": 0.22, "share_of_its_oxygens_on_Hf": 0.83}}, "Si_O_Si_bridges": 43, "oxygens_on_one_Si": 10, "O_O_bonds": 0}, "structure_from_the_learned_potentials": {"cell_angstrom": [10.5, 10.5, 29.0], "elements": "O Si Si O Si Si O O O O O O O O Si Si O Si O O Si O Si O O O O O O O O O Si Si Si Si O Si O O O O O O O O O Si Si Si O O Si O Si Si Si O O Si O Si O O O O O O O O Si O O O O Hf O Hf Hf O O Hf O O Hf O O O O O O O O O Hf O O O O Hf Hf O Hf Hf Hf O O Hf O Hf O O Hf Hf Hf O Hf O Hf Hf O Hf O O O O O O O O O O O O Hf O O Hf O O Hf Hf O O O O O Pb O Sr O Pb O Sr O Pb Sr Pb O Sr", "tags": "0011110101001001111010101000011110000011100111111000010001011110000010012121122121112112222211121212122112222122222112121111111221211112222112121111111111111111", "positions_angstrom": [[3.792, 8.636, 7.524], [7.759, 6.128, 5.791], [9.54, 0.944, 9.143], [4.413, 0.679, 12.47], [10.46, 8.756, 8.76], [0.589, 10.363, 11.175], [2.529, 9.743, 5.595], [3.96, 5.438, 9.749], [0.84, 8.974, 7.398], [9.768, 7.296, 8.909], [9.82, 1.981, 7.927], [0.315, 0.647, 5.907], [0.735, 9.04, 10.193], [5.934, 2.507, 5.501], [5.158, 8.145, 8.265], [5.827, 1.366, 11.849], [3.832, 4.367, 17.566], [3.12, 1.714, 8.706], [2.694, 3.255, 8.547], [5.305, 6.587, 7.883], [4.336, 4.945, 16.161], [7.894, 6.068, 7.402], [5.072, 6.46, 10.562], [7.062, 10.428, 5.455], [6.706, 3.188, 9.504], [6.581, 5.103, 5.343], [7.075, 1.338, 7.653], [5.059, 8.904, 5.218], [7.426, 7.683, 5.382], [5.014, 7.992, 9.89], [2.744, 1.919, 15.116], [5.861, 0.885, 10.284], [7.412, 4.435, 10.335], [0.003, 4.905, 5.93], [1.467, 10.311, 6.68], [2.9, 5.617, 5.724], [6.392, 8.9, 7.523], [5.436, 4.038, 5.808], [4.793, 6.446, 12.11], [2.626, 2.749, 12.661], [7.918, 4.556, 11.846], [0.161, 3.307, 5.777], [8.515, 2.015, 5.604], [6.465, 5.761, 10.118], [9.765, 10.274, 12.107], [8.363, 0.942, 10.264], [0.377, 1.091, 10.097], [8.216, 10.324, 11.523], [6.099, 1.751, 8.925], [7.073, 1.446, 6.034], [10.377, 5.223, 7.529], [4.625, 1.343, 8.232], [3.629, 8.592, 5.888], [8.814, 4.824, 9.529], [6.535, 8.962, 5.884], [9.963, 1.967, 6.307], [4.356, 5.309, 8.148], [5.882, 4.455, 15.911], [9.2, 5.596, 5.209], [2.478, 3.275, 14.267], [3.054, 1.542, 10.343], [2.999, 1.304, 11.945], [9.373, 9.935, 8.561], [1.372, 5.433, 5.256], [4.016, 4.548, 5.137], [2.956, 5.472, 7.35], [5.168, 4.098, 7.424], [2.117, 0.875, 7.753], [4.296, 6.56, 16.102], [3.246, 7.139, 5.316], [9.157, 5.873, 8.382], [7.115, 0.56, 12.518], [4.218, 7.428, 23.863], [3.819, 9.154, 20.133], [0.721, 10.243, 23.818], [9.514, 9.625, 19.686], [4.66, 6.27, 19.544], [0.72, 3.623, 22.328], [4.221, 8.874, 22.341], [6.118, 2.872, 18.457], [5.972, 5.038, 21.847], [1.894, 1.347, 16.883], [2.697, 1.602, 18.842], [8.566, 4.445, 15.58], [4.22, 3.622, 22.33], [7.523, 1.576, 16.223], [0.783, 10.241, 17.72], [5.972, 10.288, 21.857], [0.72, 4.988, 23.803], [7.718, 10.242, 23.818], [7.722, 4.989, 23.803], [2.47, 5.036, 21.847], [7.861, 3.532, 20.278], [1.847, 0.17, 12.132], [2.123, 10.363, 19.684], [7.718, 2.184, 23.859], [9.611, 8.039, 18.464], [7.718, 7.429, 23.862], [3.647, 4.337, 14.743], [5.969, 6.284, 23.433], [0.458, 8.169, 16.882], [4.218, 2.182, 23.861], [0.72, 8.876, 22.343], [2.502, 3.851, 19.054], [7.354, 3.526, 17.015], [2.471, 2.508, 22.046], [9.47, 7.762, 22.052], [7.72, 8.875, 22.342], [9.469, 10.288, 21.862], [2.988, 7.183, 19.743], [5.969, 7.761, 22.05], [2.469, 10.289, 21.859], [9.469, 6.283, 23.433], [9.468, 1.041, 23.442], [2.47, 6.284, 23.433], [0.89, 8.789, 20.272], [9.548, 2.43, 19.694], [0.72, 2.184, 23.858], [9.156, 0.534, 16.616], [5.969, 1.037, 23.44], [7.233, 5.336, 18.207], [10.447, 4.188, 16.159], [2.453, 8.123, 18.026], [0.042, 1.699, 15.95], [0.618, 3.563, 20.149], [3.544, 0.007, 16.838], [7.312, 6.984, 13.808], [9.469, 2.509, 22.048], [4.224, 10.24, 23.815], [1.06, 3.995, 14.486], [4.221, 4.988, 23.804], [1.45, 3.312, 17.364], [1.869, 8.449, 15.438], [0.332, 0.859, 20.049], [3.578, 8.47, 16.304], [9.471, 5.036, 21.846], [5.968, 2.509, 22.047], [7.719, 3.624, 22.329], [2.47, 7.762, 22.051], [9.31, 3.406, 17.92], [5.912, 4.603, 19.583], [2.47, 1.039, 23.441], [7.717, 9.166, 20.265], [0.72, 7.429, 23.862], [1.754, 5.729, 19.219], [9.358, 9.137, 16.006], [4.184, 3.626, 20.225], [5.122, 0.842, 15.355], [5.698, 2.887, 12.152], [9.682, 5.786, 19.419], [5.267, 9.099, 15.3], [1.78, 4.27, 10.127], [7.781, 8.793, 11.348], [6.125, 4.733, 13.476], [10.497, 6.166, 16.647], [8.85, 6.806, 12.294], [6.047, 0.621, 19.615], [5.757, 8.468, 13.042], [8.665, 0.718, 18.629], [7.725, 6.885, 16.238]]}, "structure_after_r2SCAN": {"cell_angstrom": [10.5, 10.5, 29.0], "elements": "O Si Si O Si Si O O O O O O O O Si Si O Si O O Si O Si O O O O O O O O O Si Si Si Si O Si O O O O O O O O O Si Si Si O O Si O Si Si Si O O Si O Si O O O O O O O O Si O O O O Hf O Hf Hf O O Hf O O Hf O O O O O O O O O Hf O O O O Hf Hf O Hf Hf Hf O O Hf O Hf O O Hf Hf Hf O Hf O Hf Hf O Hf O O O O O O O O O O O O Hf O O Hf O O Hf Hf O O O O O Pb O Sr O Pb O Sr O Pb Sr Pb O Sr", "tags": "0011110101001001111010101000011110000011100111111000010001011110000010012121122121112112222211121212122112222122222112121111111221211112222112121111111111111111", "positions_angstrom": [[3.792, 8.636, 7.524], [7.759, 6.128, 5.791], [9.556, 0.949, 9.152], [4.394, 0.522, 12.47], [10.436, 8.75, 8.741], [0.535, 10.273, 11.185], [2.529, 9.743, 5.595], [4.019, 5.427, 9.754], [0.84, 8.974, 7.398], [9.727, 7.308, 8.887], [9.82, 1.981, 7.927], [0.315, 0.647, 5.907], [0.69, 8.972, 10.188], [5.934, 2.507, 5.501], [5.158, 8.145, 8.265], [5.751, 1.3, 11.801], [3.474, 3.919, 17.432], [3.123, 1.616, 8.771], [2.748, 3.171, 8.897], [5.305, 6.587, 7.883], [3.902, 4.478, 15.97], [7.894, 6.068, 7.402], [5.098, 6.456, 10.562], [7.062, 10.428, 5.455], [6.677, 3.177, 9.478], [6.581, 5.103, 5.343], [7.075, 1.338, 7.653], [5.059, 8.904, 5.218], [7.426, 7.683, 5.382], [5.036, 7.983, 9.89], [2.33, 1.491, 14.817], [5.88, 0.805, 10.247], [7.432, 4.38, 10.317], [0.003, 4.905, 5.93], [1.467, 10.311, 6.68], [2.9, 5.617, 5.724], [6.392, 8.9, 7.523], [5.436, 4.038, 5.808], [4.74, 6.435, 12.098], [2.469, 2.52, 12.446], [7.935, 4.341, 11.819], [0.161, 3.307, 5.777], [8.515, 2.015, 5.604], [6.523, 5.766, 10.21], [9.706, 10.241, 12.106], [8.365, 0.962, 10.254], [0.381, 1.032, 10.128], [8.168, 10.342, 11.502], [6.092, 1.728, 8.918], [7.073, 1.446, 6.034], [10.377, 5.223, 7.529], [4.625, 1.343, 8.232], [3.629, 8.592, 5.888], [8.811, 4.82, 9.519], [6.535, 8.962, 5.884], [9.963, 1.967, 6.307], [4.356, 5.309, 8.148], [5.341, 3.82, 15.585], [9.2, 5.596, 5.209], [2.037, 2.891, 14.054], [3.074, 1.045, 10.285], [2.962, 1.027, 11.878], [9.37, 9.948, 8.551], [1.372, 5.433, 5.256], [4.016, 4.548, 5.137], [2.956, 5.472, 7.35], [5.168, 4.098, 7.424], [2.117, 0.875, 7.753], [4.021, 6.096, 15.974], [3.246, 7.139, 5.316], [9.157, 5.873, 8.382], [7.082, 0.607, 12.49], [3.602, 6.748, 23.457], [3.202, 8.546, 19.718], [0.104, 9.562, 23.412], [8.904, 8.987, 19.279], [3.968, 5.677, 19.326], [0.104, 2.942, 21.922], [3.604, 8.194, 21.935], [5.516, 2.229, 17.98], [5.356, 4.357, 21.441], [1.378, 0.843, 16.519], [2.037, 1.056, 18.494], [8.02, 3.922, 15.228], [3.603, 2.941, 21.924], [7.1, 1.033, 15.839], [0.208, 9.708, 17.288], [5.356, 9.607, 21.451], [0.103, 4.307, 23.397], [7.101, 9.561, 23.412], [7.106, 4.308, 23.397], [1.854, 4.356, 21.441], [7.229, 2.779, 19.863], [1.799, -0.061, 12.174], [1.51, 9.756, 19.272], [7.101, 1.504, 23.453], [8.99, 7.455, 17.964], [7.101, 6.748, 23.456], [2.994, 4.051, 14.66], [5.353, 5.603, 23.027], [-0.027, 7.591, 16.435], [3.602, 1.502, 23.455], [0.104, 8.195, 21.938], [1.884, 3.276, 18.743], [6.857, 2.966, 16.682], [1.854, 1.827, 21.64], [8.854, 7.081, 21.646], [7.103, 8.194, 21.936], [8.852, 9.607, 21.456], [2.306, 6.61, 19.4], [5.353, 7.08, 21.644], [1.853, 9.608, 21.453], [8.853, 5.602, 23.027], [8.852, 0.36, 23.036], [1.853, 5.603, 23.027], [0.287, 8.126, 19.842], [8.94, 1.791, 19.314], [0.103, 1.504, 23.452], [8.726, -0.026, 16.233], [5.353, 0.356, 23.034], [6.651, 4.741, 17.896], [9.917, 3.635, 15.762], [1.845, 7.546, 17.629], [-0.442, 1.233, 15.588], [0.025, 2.923, 19.757], [2.943, -0.557, 16.566], [7.176, 6.797, 13.721], [8.852, 1.828, 21.642], [3.607, 9.56, 23.409], [0.536, 3.447, 14.087], [3.604, 4.307, 23.398], [1.025, 2.868, 16.941], [1.446, 7.816, 15.039], [-0.273, 0.202, 19.68], [3.1, 7.937, 16.018], [8.854, 4.356, 21.44], [5.352, 1.828, 21.641], [7.102, 2.943, 21.923], [1.854, 7.082, 21.645], [8.816, 2.845, 17.559], [5.172, 3.998, 19.123], [1.853, 0.358, 23.035], [7.114, 8.505, 19.843], [0.103, 6.748, 23.456], [1.102, 5.148, 18.841], [8.916, 8.622, 15.53], [3.579, 2.908, 19.846], [4.7, 0.426, 15.297], [5.423, 2.813, 11.99], [9.089, 5.181, 19.072], [4.917, 8.632, 15.274], [1.988, 4.225, 10.549], [7.725, 8.809, 11.329], [6.168, 4.506, 13.394], [10.009, 5.615, 16.217], [8.754, 6.818, 12.256], [5.454, 0.076, 19.264], [5.705, 8.357, 13.04], [8.101, 0.098, 18.226], [7.178, 6.58, 16.181]]}, "run_times": ["melt and quench of 2 cells with the learned potential PET-MAD, 64 runs (160 atoms): 3,573 to 6,079 s each on 4 vCPUs (AMD EPYC, Intel Xeon).", "r²SCAN relaxation, 128 runs (160 atoms): 104 to 586 s each on 16 vCPUs (AMD EPYC, Intel Xeon).", "HSE06 single point, 4 runs (160 atoms): 405 to 635 s each on 16 vCPUs (AMD EPYC)."]}